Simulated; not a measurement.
{"formula": "TiPtAuAl", "space_group": "F-43m", "property": "orbital make-up of the electronic states", "method": {"name": "r²SCAN, with Löwdin's projections of the states", "program": "our DFT code", "known_error": "In our tests on 61 crystals, our DFT code and VASP agreed within 0.05 eV on a centre and 1 point on a share nine times in ten, but another choice of orbitals often changes a share by 10 to 60% of itself, and typically moves a centre by 0.1 eV, or by 0.3 for an early metal's d and 0.7 for a metal's p."}, "notes": ["Our DFT code projects the states on free atoms' orbitals, made orthogonal by Löwdin's method, and our own script averages over energy, so counts and shares are approximate.", "A shell's centre is the mean energy of the middle 80% of its filled states, over all its element's atoms, and its marks are the means around their 10% and 90% points. Its count includes its share of the bonds, so a formally empty shell has one too.", "Energies are from the Fermi level, and states are counted down to −12 eV, or −17 for Ti 3d and Al 3p. A shell may have gaps between its marks, so its centre is a mean and needn't be a level. Weight in a distant band can pull a mark far out, and the centre too.", "Densities of states are of both spins, and are converged to about 5%, except beside narrow peaks and in dips. Those at the Fermi level are averaged over about 0.1 eV, so beside a steep edge they take in its tail.", "The rest of the states lies in shells that aren't named, such as most elements' outer s, or in no orbital, as between the atoms. Most metals' empty p shells aren't projected on, so their neighbours' counts and shares take in part of that weight.", "These states are calculated without spin–orbit coupling, which would split Au 5d and Pt 5d."], "values": {"filled_shells": {"Ti 3d": {"electrons_per_atom": 2.9, "centre_eV": -2.45, "lower_mark_eV": -6.3, "upper_mark_eV": -0.2}, "Pt 5d": {"electrons_per_atom": 9.0, "centre_eV": -3.9, "lower_mark_eV": -6.0, "upper_mark_eV": -2.0}, "Au 5d": {"electrons_per_atom": 9.6, "centre_eV": -5.65, "lower_mark_eV": -6.8, "upper_mark_eV": -3.3}, "Al 3p": {"electrons_per_atom": 2.6, "centre_eV": -4.15, "lower_mark_eV": -7.4, "upper_mark_eV": -0.7}}, "states_at_the_fermi_level_per_eV_per_atom": 0.6, "mean_states_per_eV_per_atom_in_ranges_from_the_fermi_level": {"−1.5 to 0 eV": 0.55, "−0.3 to 0 eV": 0.69, "0 to 0.3 eV": 0.45, "0 to 1.5 eV": 0.95}, "shares_at_the_fermi_level_percent": {"Ti 3d": 57, "Al 3p": 14, "Pt 5d": 13, "Au 5d": 7, "the rest": 9}, "states_at_the_fermi_level_per_eV_per_atom_of_its_element": {"Ti 3d": 1.37, "Pt 5d": 0.31, "Au 5d": 0.17, "Al 3p": 0.34}}, "structure": {"cell": {"a": 6.324}, "sites": [["Ti", "4a", 0, 0, 0], ["Pt", "4c", 0.25, 0.25, 0.25], ["Au", "4d", 0.75, 0.75, 0.75], ["Al", "4b", 0.5, 0.5, 0.5]], "relaxed_in": "r²SCAN", "starting_structure": "a calculated one from the Alexandria database"}, "ground_state": {"method": "r²SCAN", "program": "our DFT code", "energy_above_hull_meV_per_atom": 105, "magnetic_order": "none"}, "notes_on_the_results": {"notes": ["Within 1.5 eV of the Fermi level the density of states, per eV and atom and averaged over about 0.1 eV, is highest (1.82) at +1.15 eV. It stays above half of that from +0.78 to +1.38 eV. Within 1.5 eV of the Fermi level it is lowest (0.38) at +0.30 eV."]}, "run_times": {"this_property": ["Our DFT code, r²SCAN single point with density of states (4 atoms, 10×10×10 k-mesh, 18×18×18 k-mesh for the density of states): 14 s on 4 vCPUs (AMD EPYC)."]}}